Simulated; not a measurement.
{"formula": "Cs2CaEuBi2", "space_group": "P-4m2", "property": "lattice thermal conductivity", "of": {"temperature_K": 600}, "method": {"name": "the phonons' Boltzmann equation with three-phonon, four-phonon and isotope scattering but none by spins, and wave-like tunnelling between branches, on forces from r²SCAN+rVV10", "program": "The DFT code, phono3py 4.13 and FourPhonon 1.3, with our own scripts for the force constants", "known_error": "In our tests near 300 K, some in PBEsol, crystals that were too anharmonic for this method or had imaginary modes came out at 0.3 to 4 times the measured value."}, "notes": ["The crystal is taken as perfectly ordered, and any mixing of its elements on one kind of site, as in a solid solution, would usually lower the conductivity, and greatly if their masses differ widely.", "The forces are those of the antiferromagnetic state that was calculated, at 0 K. Heat that the spins carry is left out, and so is their scattering of phonons. That scattering would lower the lattice's part, above all where the spins are disordered. In our test at 300 K, MnF₂, MnO and MnTe, and NiO and Fe₂O₃ with a U, came out at 0.7 to 1.4 times their measured conductivities, but Cr₂O₃ at 3.4 times.", "Wavevectors q are in the reciprocal axes of the conventional cell.", "The vibrations are calculated without spin–orbit coupling, which can shift them with such heavy atoms.", "The remaining notes are on the crystal's structure and ground state.", "r²SCAN can make the volume of a compound of divalent Eu 5% too small.", "r²SCAN puts europium's filled 4f states too high, so the real gap may be much wider than r²SCAN's.", "The ground state's two gaps alone don't show whether spin–orbit coupling has inverted the bands.", "With spin–orbit coupling a gap in r²SCAN+rVV10 is usually too narrow, unless the bands are inverted, so it needn't be nearer the real one than the gap without.", "r²SCAN+rVV10 can choose the wrong magnetic order, or give one to a crystal that really has none."], "caution": "Some of these results are doubtful; see the notes after them.", "values": {"conductivity_W_per_m_K": null}, "structure": {"cell": {"a": 5.557, "c": 8.91}, "sites": [["Cs", "2g", 0, 0.5, 0.3657], ["Ca", "1a", 0, 0, 0], ["Eu", "1b", 0.5, 0.5, 0], ["Bi", "2g", 0, 0.5, 0.8055]], "relaxed_in": "r²SCAN+rVV10", "starting_structure": "a calculated one from the Open Quantum Materials Database"}, "ground_state": {"method": "r²SCAN+rVV10", "program": "dft", "energy_above_hull_meV_per_atom": 1, "magnetic_order": "antiferromagnetic"}, "notes_on_the_results": {"notes": ["The conductivity isn't settled, since in displacements as large as thermal motion's at 600 K the cubic forces are 31.7% of the harmonic ones, and we trust force constants of the lattice at rest only up to 30%. Its phonons' widths are on average 4.7% of their frequencies. The fitted force constants give no imaginary phonon.", "The solution itself came to 0.49 W/(m K), as a mean over directions. That and the figures below may be far off, and count as no values. In our tests, crystals that were too anharmonic mostly came out at 0.4 to 0.9 times their measured conductivities, but CuI at 4 times. The force constants were fitted to the forces in 76 randomly displaced supercells, with Born charges found by perturbation theory with PBEsol+U, on the crystal as relaxed in that, with a U of 8.8 eV on Eu.", "By direction, the solution came to 0.58 W/(m K) in the plane of a and b, and 0.33 along c.", "The heat capacity is 0.90 MJ/(m³ K). In displacements as large as classical thermal motion's, the cubic forces are 32% of the harmonic ones. The strongest bonds set that figure, which says little of a loosely held atom. Over all the modes, most of which carry little heat, the phonons' widths are on average 4.7% of their frequencies, and would be 2.5% without four-phonon scattering. Four-phonon collisions make 23% of the scattering of those that carry the heat.", "Half of the heat is carried by phonons below 21 cm⁻¹, and nine tenths below 60, in a spectrum that reaches 173 and whose widest gap runs from 113 to 135. Half is carried by free paths of over 14 nm, in modes that hold 1.6% of the heat capacity. Half is carried by phonons that are faster than 1.3 km/s, and half by those that live longer than 9.2 ps. These medians follow whichever modes still carry the heat, so more scattering can raise them.", "By frequency, in steps of 10 cm⁻¹ from zero, the shares of the heat are 20, 28, 24, 8, 5, 5, 3, 1, 1 and 3%, with 3% above 100. By branch, counted from the lowest at each wavevector, the first 6 carry 29, 29, 20, 2, 2 and 1%, and the other 12 together 17%.", "These are the 8 modes with the largest shares of the heat on this mesh of 2,025 wavevectors, each with its number of equivalent wavevectors, its frequency, speed and lifetime, and their joint share: branch 3 at q = (1/15, 0, 0), ×4, 10 cm⁻¹, 2.4 km/s, 46 ps, 3.3%; branch 1 at q = (1/15, 0, 1/9), ×8, 7 cm⁻¹, 1.3 km/s, 90 ps, 3.0%; branch 2 at q = (1/15, 1/15, 0), ×4, 9 cm⁻¹, 1.5 km/s, 98 ps, 2.4%; branch 2 at q = (1/15, 1/15, 1/9), ×8, 10 cm⁻¹, 1.5 km/s, 57 ps, 2.3%; branch 3 at q = (1/15, 0, 1/9), ×8, 12 cm⁻¹, 2.1 km/s, 20 ps, 2.0%; branch 2 at q = (2/15, 1/15, 1/9), ×16, 14 cm⁻¹, 1.5 km/s, 23 ps, 1.6%; branch 2 at q = (1/15, 0, 1/9), ×8, 7 cm⁻¹, 1.5 km/s, 30 ps, 1.4%; branch 3 at q = (1/15, 1/15, 1/9), ×8, 16 cm⁻¹, 2.2 km/s, 14 ps, 1.3%. The modes nearest Γ also stand for the longer waves that the mesh misses, so their shares, and those of the lowest frequencies, depend on the mesh. The four-phonon rates are sampled at random, so the lifetime and share of a mode that is scattered mostly that way can be far off.", "It would be 38% higher without four-phonon scattering, the same with one isotope of each element, and 1% lower by relaxation times, which treat every collision as resisting the flow. Tunnelling between modes gives 9% of it, or 0.04 W/(m K), which is left out of the shares of the heat above. Our own correction for the longest sound waves, which phono3py's mesh samples poorly, gives 8% of the conductivity. In grains of 100 nm, whose walls scatter every phonon, it is 0.41 W/(m K), or 84% as much. That includes 0.04 W/(m K) of tunnelling, which was calculated again with the walls' scattering added to the modes' widths. Of the heat in those grains, tunnelling aside, half is carried below 23 cm⁻¹ and nine tenths below 64, and the lowest three branches carry 74%. With tunnelling, the conductivity within such a grain is 0.48 W/(m K) along a, 0.48 along b and 0.27 along c. Tunnelling isn't calculated again for the mean values without four-phonon scattering and with one isotope of each element, but is held at 0.04 W/(m K).", "By the fitted force constants, the lowest optical mode at Γ is 39 cm⁻¹, moving the atoms mostly perpendicular to c, with 70% of its kinetic energy on Cs and 20% on Bi; and the lowest mode of the waves that double the cell, at Z, is 12 cm⁻¹, moving the atoms mostly perpendicular to c, with 57% of its kinetic energy on Bi, 21% on Eu and 17% on Cs. Under 40 cm⁻¹ the fit can be off by tens of cm⁻¹, and can hide a weak instability. A mode can be low because its atoms are heavy, so these shares needn't show which atom is held most loosely.", "At 600 K its phonons are strongly damped. Heat then also shifts their frequencies, which is left out, and can change the value by a third or more.", "A separate calculation of its harmonic spectrum, by frozen waves, found no imaginary mode at its own wavevectors."]}, "run_times": {"this_property": ["Drawing of randomly displaced supercells: 1 s on 4 vCPUs (AMD EPYC).", "r²SCAN+rVV10 single point, 80 runs (spin-polarised): from 41 s (36 atoms, 12 k-points) to 8.4 min (60 atoms, 18 k-points) on 16 vCPUs, summing to 3.5 h.", "PBEsol+U single point, 2 runs (12 atoms, spin-polarised): 32 s (3×3×3 k-mesh) and 79 s (128 k-points) on 4 vCPUs (Intel Xeon).", "PBEsol+U relaxation (12 atoms, 36 k-points, spin-polarised, 6 steps): 69 s on 4 vCPUs (Intel Xeon).", "PBEsol+U relaxation (12 atoms, 5×5×5 k-mesh, spin-polarised, 2 steps): 19 s on 16 vCPUs (Intel Xeon).", "PBEsol+U single point with band energies (12 atoms, 5×5×5 k-mesh, bands at 46 k-points, spin-polarised): 27 s on 16 vCPUs (Intel Xeon).", "PBEsol+U single point with band energies (12 atoms, 5×5×5 k-mesh, bands at 3 k-points, spin-polarised): 55 s on 4 vCPUs (Intel Xeon).", "PBEsol+U DFPT permittivity and Born charges with their ground state (12 atoms, 54 k-points, further k-points of its own for the field's response, spin-polarised): 75 s on 16 vCPUs (AMD EPYC).", "phono3py and FourPhonon, phonon Boltzmann transport with three-phonon scattering and randomly sampled four-phonon processes, after a fit of force constants to given forces (6 atoms, 2,025 three-phonon q-points): 3.7 min on 16 vCPUs (Intel Xeon).", "Together these used 57 vCPU-hours."]}}